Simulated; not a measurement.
{"material": "amorphous SiO₂/largely crystalline HfO₂ with an oxide layer of 75% Ta and 25% Nb", "family": "dipole layers between amorphous silica and largely crystalline hafnia", "design": {"dopant": "Ta", "codopant": "Nb", "share": 25}, "added_cations_1e14_per_cm2": {"Nb": 1.81, "Ta": 5.44}, "method": "Learned potentials made this structure. NEP89 quenched the two films, and PET-MAD relaxed them, and then, with every mass set to 25 u, melted the middle of the stack at 5000 K, held it at 3200 K for 4.5 ps, cooled it to 1400 K in 9 ps and then to 100 K, and relaxed it. r²SCAN at 500 eV (PAW, Γ point, dipole correction) then relaxed it for up to 12 steps, towards 0.12 eV/Å. Atoms tagged 0 stayed where the potentials put them, and those tagged 2 moved as one body. The undoped stacks' and crystalline oxides' values were calculated beforehand in the DFT code, with the same PAW files. A threshold shift is the vacuum step of a blank, which is the same stack with a layer of HfO₂, less this stack's.", "check_against_measurements": "This method missed its check: for six elements, differences between mean shifts were 0.32 V off, where 0.25 was allowed and predicting no change gives 0.44. That supports a large change's direction, and not its size. The other quantities are unchecked. No measured shift was compared for Nb.", "limits": "There is no silicon channel, gate metal or fixed charge, and the layer was put at the interface by hand. The potentials have no explicit long-range electrostatics. PET-MAD's energies favour large dipoles more than r²SCAN's do, so it probably exaggerates differences between layers. The slab's free faces can set its gap. The melt's height is fixed by an assumed volume for each oxide, which the added thickness mostly repeats.", "note": "This is one small glass. Its step scatters from glass to glass by 0.6 to 1.2 V, depending on the layer, so only the mean of many is a prediction. A state's shares are as the DFT code divides it among the atoms, and another division would give other shares.", "zero_of_the_shifts": "The blank only adds HfO₂ to HfO₂, which should shift nothing, yet its vacuum step lies 0.26 ± 0.05 V from that of the stack with no layer, for an unknown cause. So the zero of these shifts is unsure by about that much, and those from the blank were mostly more negative than the measured ones. This layer's mean shift is negative from the blank and positive from the stack with no layer, so the calculation doesn't show which way it moves a threshold.", "threshold_shift_of_all_cells_V": {"mean": -0.196, "standard_error": 0.076, "cells": 127, "mean_from_the_stack_with_no_layer": 0.067}, "r2SCAN": {"vacuum_step_hafnia_less_silica_eV": -1.603, "slab_gap_eV": 3.826, "highest_filled_state_shares": {"O": 0.95, "Si": 0.02, "Hf": 0.01, "Ta": 0.01, "Nb": 0.0}, "lowest_empty_state_shares": {"O": 0.33, "Si": 0.02, "Hf": 0.03, "Ta": 0.27, "Nb": 0.36}, "threshold_shift_V": 0.458, "largest_force_left_eV_per_angstrom": 0.784, "dopants": {"Nb": {"effective_coordination_number": 4.93, "oxygen_bond_angstrom": 1.913, "share_of_its_oxygens_on_Si": 0.36, "share_of_its_oxygens_on_Hf": 0.27}, "Ta": {"effective_coordination_number": 5.39, "oxygen_bond_angstrom": 1.959, "share_of_its_oxygens_on_Si": 0.15, "share_of_its_oxygens_on_Hf": 0.58}}, "Si_O_Si_bridges": 43, "oxygens_on_one_Si": 10, "O_O_bonds": 0}, "structure_from_the_learned_potentials": {"cell_angstrom": [10.5, 10.5, 30.0], "elements": "O O O O O O O O O Si O O Si Si O Si Si Si O O O O O O O Si O O O O O Si O O O O O O O O O O Si Si Si O Si O O O Si O O O Si Si O O Si Si Si O Si O Si Si O O Si O Si Si O Hf O O Hf Hf Hf O O Hf Hf O O O O Hf O O O O Hf Hf Hf Hf Hf O O O O Hf Hf O O O Hf O Hf O O O Hf Hf O O Hf O O Hf O Hf O O O Hf Hf O O O O O O Hf O O O O O O O O O O Ta O Nb O O O O O O Nb Ta O O O O O Ta O O Ta Ta Ta O O O O O O", "tags": "0110111011010100010100100010011100100001110011011111110100010000010011112111221212211112112211111122211222221222112122222212122111112212221211111111111111111111111111111111", "positions_angstrom": [[2.528, 2.356, 7.975], [1.362, 9.993, 9.33], [9.616, 1.066, 10.362], [9.384, 2.866, 5.702], [9.436, 1.066, 13.14], [8.052, 4.389, 12.37], [9.041, 8.468, 13.9], [5.701, 1.542, 8.36], [3.737, 2.45, 12.291], [0.893, 5.369, 13.764], [9.777, 0.232, 5.972], [10.457, 5.414, 12.447], [1.121, 2.605, 8.749], [9.191, 0.253, 11.742], [4.651, 5.591, 5.432], [5.046, 5.304, 8.586], [5.757, 1.38, 6.747], [10.291, 10.176, 9.727], [10.267, 6.33, 7.788], [7.664, 10.303, 11.746], [6.161, 8.542, 8.09], [0.676, 4.146, 8.592], [8.585, 5.651, 19.137], [8.3, 8.687, 6.42], [2.06, 7.514, 8.573], [2.782, 2.344, 6.356], [3.885, 1.562, 9.965], [6.246, 7.569, 5.647], [6.214, 5.723, 7.555], [0.732, 4.09, 14.715], [10.04, 9.429, 11.19], [9.028, 5.478, 11.656], [2.756, 3.814, 5.668], [6.211, 10.37, 6.273], [6.122, 2.164, 11.007], [10.495, 1.789, 7.907], [9.468, 9.701, 8.426], [2.093, 6.323, 6.263], [4.251, 1.66, 6.134], [3.889, 9.158, 9.11], [1.506, 2.334, 10.346], [5.811, 8.783, 10.763], [6.706, 8.83, 6.593], [8.045, 3.649, 6.288], [2.399, 8.749, 9.566], [3.252, 7.83, 20.195], [3.29, 5.213, 6.251], [3.812, 8.87, 13.384], [2.412, 0.301, 11.866], [4.883, 6.659, 9.492], [2.58, 9.282, 12.464], [5.33, 3.97, 9.441], [5.33, 0.296, 12.625], [8.312, 6.942, 11.89], [1.117, 7.121, 7.302], [5.31, 1.92, 12.405], [1.428, 1.684, 5.707], [7.371, 4.934, 5.46], [9.78, 4.975, 8.554], [2.8, 1.686, 11.138], [6.162, 5.963, 5.949], [6.855, 2.518, 6.312], [9.676, 9.382, 6.855], [8.59, 4.231, 7.728], [10.389, 1.69, 6.276], [5.214, 8.255, 9.354], [3.717, 4.89, 7.781], [0.492, 8.458, 6.61], [6.263, 9.608, 12.051], [9.251, 5.26, 10.066], [5.256, 2.36, 9.654], [7.866, 7.515, 13.35], [3.45, 8.982, 24.568], [4.775, 4.412, 17.428], [10.055, 2.378, 16.364], [6.799, 8.927, 16.195], [1.701, 2.581, 24.138], [1.702, 7.83, 24.135], [8.108, 8.27, 20.543], [6.953, 6.541, 24.504], [3.072, 2.507, 20.523], [3.45, 5.166, 23.037], [5.202, 7.829, 24.136], [5.343, 0.588, 19.07], [6.126, 2.652, 13.564], [2.127, 1.666, 16.631], [5.234, 3.509, 19.259], [10.455, 10.416, 23.037], [9.679, 8.147, 16.576], [3.63, 0.045, 20.965], [10.449, 3.732, 24.561], [5.2, 9.296, 22.748], [1.811, 3.993, 19.917], [5.031, 1.858, 20.471], [4.876, 6.424, 20.331], [1.517, 3.538, 16.514], [5.012, 8.953, 15.151], [10.09, 8.049, 20.689], [10.452, 6.542, 24.504], [3.453, 1.292, 24.51], [1.702, 4.045, 22.746], [8.818, 1.245, 20.139], [1.757, 0.887, 20.386], [8.704, 9.3, 22.744], [1.704, 1.319, 22.556], [8.705, 6.571, 22.55], [8.701, 2.579, 24.13], [10.452, 8.983, 24.562], [7.212, 4.07, 19.568], [6.949, 3.73, 24.557], [5.198, 1.317, 22.55], [6.953, 1.29, 24.501], [4.385, 9.361, 19.313], [1.292, 7.12, 20.521], [5.201, 6.568, 22.552], [6.512, 8.528, 13.303], [5.2, 2.58, 24.131], [8.701, 4.048, 22.743], [8.707, 1.32, 22.548], [10.451, 5.165, 23.036], [1.704, 6.567, 22.552], [6.952, 10.414, 23.035], [7.089, 2.369, 20.685], [3.452, 3.733, 24.563], [2.768, 4.047, 18.163], [6.95, 5.165, 23.035], [3.452, 10.415, 23.041], [0.472, 5.275, 20.801], [7.586, 0.808, 15.834], [2.434, 10.364, 18.728], [5.318, 5.199, 13.03], [0.583, 2.397, 19.832], [1.704, 9.294, 22.744], [8.703, 7.832, 24.132], [7.574, 10.165, 20.789], [3.451, 6.54, 24.507], [10.452, 1.291, 24.507], [5.199, 4.047, 22.741], [3.271, 5.258, 20.879], [6.952, 8.981, 24.561], [8.76, 2.921, 18.824], [1.648, 9.164, 16.03], [0.887, 6.88, 18.558], [0.157, 4.465, 17.731], [9.017, 1.503, 14.984], [4.073, 0.178, 15.415], [4.072, 5.498, 14.398], [8.943, 5.652, 16.466], [4.312, 7.083, 15.265], [8.203, 3.385, 15.126], [5.632, 4.64, 15.478], [1.218, 9.126, 13.375], [4.948, 6.06, 18.366], [0.234, 8.531, 14.822], [6.884, 4.415, 13.933], [6.645, 5.455, 20.914], [7.502, 6.256, 14.261], [9.824, 10.34, 15.618], [3.256, 4.416, 15.811], [5.944, 8.158, 20.066], [2.78, 10.409, 16.768], [0.595, 6.712, 14.684], [8.386, 8.2, 18.544], [8.857, 3.84, 17.058], [8.384, 9.61, 16.923], [9.622, 6.645, 17.949], [8.671, 0.274, 18.368], [4.208, 9.071, 17.306], [10.43, 0.167, 20.916], [6.949, 4.073, 17.523], [2.464, 5.522, 13.365], [2.43, 8.33, 11.133]]}, "structure_after_r2SCAN": {"cell_angstrom": [10.5, 10.5, 30.0], "elements": "O O O O O O O O O Si O O Si Si O Si Si Si O O O O O O O Si O O O O O Si O O O O O O O O O O Si Si Si O Si O O O Si O O O Si Si O O Si Si Si O Si O Si Si O O Si O Si Si O Hf O O Hf Hf Hf O O Hf Hf O O O O Hf O O O O Hf Hf Hf Hf Hf O O O O Hf Hf O O O Hf O Hf O O O Hf Hf O O Hf O O Hf O Hf O O O Hf Hf O O O O O O Hf O O O O O O O O O O Ta O Nb O O O O O O Nb Ta O O O O O Ta O O Ta Ta Ta O O O O O O", "tags": "0110111011010100010100100010011100100001110011011111110100010000010011112111221212211112112211111122211222221222112122222212122111112212221211111111111111111111111111111111", "positions_angstrom": [[2.528, 2.356, 7.975], [1.346, 9.998, 9.335], [9.573, 1.041, 10.356], [9.384, 2.866, 5.702], [9.431, 1.03, 13.095], [8.003, 4.266, 12.289], [8.862, 8.301, 13.927], [5.701, 1.542, 8.36], [3.732, 2.39, 12.314], [0.797, 5.26, 13.641], [9.777, 0.232, 5.972], [10.362, 5.369, 12.338], [1.121, 2.605, 8.749], [9.14, 0.211, 11.721], [4.651, 5.591, 5.432], [5.046, 5.304, 8.586], [5.757, 1.38, 6.747], [10.273, 10.163, 9.728], [10.267, 6.33, 7.788], [7.62, 10.253, 11.843], [6.161, 8.542, 8.09], [0.676, 4.146, 8.592], [8.503, 5.175, 18.806], [8.3, 8.687, 6.42], [2.06, 7.514, 8.573], [2.782, 2.344, 6.356], [3.862, 1.565, 9.971], [6.246, 7.569, 5.647], [6.214, 5.723, 7.555], [0.582, 3.975, 14.571], [9.96, 9.379, 11.15], [8.924, 5.411, 11.599], [2.756, 3.814, 5.668], [6.211, 10.37, 6.273], [6.104, 2.116, 10.991], [10.495, 1.789, 7.907], [9.468, 9.701, 8.426], [2.093, 6.323, 6.263], [4.251, 1.66, 6.134], [3.881, 9.164, 9.119], [1.487, 2.332, 10.348], [5.856, 8.72, 10.711], [6.706, 8.83, 6.593], [8.045, 3.649, 6.288], [2.386, 8.752, 9.557], [3.004, 7.468, 19.997], [3.29, 5.213, 6.251], [3.622, 8.869, 13.428], [2.324, 0.303, 11.863], [4.852, 6.654, 9.478], [2.445, 9.277, 12.45], [5.328, 3.966, 9.443], [5.211, 0.176, 12.497], [8.155, 6.838, 11.865], [1.117, 7.121, 7.302], [5.29, 1.801, 12.37], [1.428, 1.684, 5.707], [7.371, 4.934, 5.46], [9.78, 4.975, 8.554], [2.773, 1.673, 11.144], [6.162, 5.963, 5.949], [6.855, 2.518, 6.312], [9.676, 9.382, 6.855], [8.59, 4.231, 7.728], [10.389, 1.69, 6.276], [5.198, 8.241, 9.33], [3.717, 4.89, 7.781], [0.492, 8.458, 6.61], [6.221, 9.517, 12.029], [9.174, 5.257, 10.018], [5.24, 2.355, 9.648], [7.701, 7.366, 13.335], [3.202, 8.577, 24.342], [4.637, 4.09, 17.2], [9.902, 2.212, 16.259], [6.679, 8.689, 16.029], [1.454, 2.176, 23.911], [1.454, 7.425, 23.909], [7.714, 7.976, 20.282], [6.705, 6.136, 24.278], [2.78, 2.113, 20.169], [3.203, 4.761, 22.811], [4.954, 7.424, 23.91], [5.054, 0.238, 18.841], [6.191, 2.398, 13.546], [1.905, 1.375, 16.241], [5.056, 3.164, 19.049], [10.207, 10.012, 22.81], [9.66, 8.062, 16.601], [3.367, -0.344, 20.758], [10.201, 3.327, 24.335], [4.952, 8.892, 22.522], [1.442, 3.593, 19.544], [4.767, 1.513, 20.235], [4.597, 6.02, 20.109], [1.415, 3.268, 16.287], [4.873, 8.721, 15.119], [9.728, 7.43, 20.05], [10.204, 6.137, 24.278], [3.205, 0.887, 24.284], [1.454, 3.64, 22.52], [8.642, 0.967, 20.01], [1.496, 0.491, 20.206], [8.456, 8.895, 22.518], [1.456, 0.914, 22.33], [8.457, 6.166, 22.323], [8.454, 2.174, 23.904], [10.204, 8.579, 24.335], [7.0, 3.708, 19.387], [6.701, 3.325, 24.331], [4.95, 0.912, 22.324], [6.705, 0.885, 24.274], [4.137, 8.987, 19.11], [1.095, 6.682, 20.319], [4.954, 6.163, 22.326], [6.366, 8.387, 13.246], [4.952, 2.175, 23.905], [8.453, 3.644, 22.516], [8.459, 0.916, 22.322], [10.203, 4.76, 22.809], [1.456, 6.162, 22.326], [6.704, 10.009, 22.809], [6.832, 2.011, 20.506], [3.204, 3.328, 24.337], [2.709, 3.609, 17.902], [6.703, 4.761, 22.809], [3.204, 10.01, 22.815], [0.228, 4.877, 20.603], [7.443, 0.639, 15.788], [2.213, 10.089, 18.501], [5.273, 4.922, 12.855], [0.209, 1.984, 19.879], [1.456, 8.889, 22.518], [8.455, 7.427, 23.906], [7.264, 9.839, 20.614], [3.203, 6.136, 24.281], [10.204, 0.886, 24.281], [4.951, 3.642, 22.515], [2.961, 4.895, 20.607], [6.704, 8.577, 24.334], [8.555, 2.587, 18.712], [1.619, 8.934, 15.839], [0.844, 6.395, 18.309], [0.214, 3.822, 17.856], [8.843, 1.395, 14.905], [4.162, 0.049, 15.502], [3.972, 5.234, 14.176], [9.241, 5.475, 16.444], [4.207, 6.82, 15.007], [8.133, 3.31, 15.082], [5.526, 4.424, 15.309], [1.024, 9.095, 13.263], [4.727, 5.736, 18.159], [0.117, 8.417, 14.719], [6.835, 4.241, 13.844], [6.447, 5.147, 20.67], [7.376, 6.093, 14.248], [9.695, 10.207, 15.498], [3.157, 4.129, 15.56], [5.664, 7.795, 19.89], [2.667, 10.219, 16.604], [0.545, 6.62, 14.539], [7.938, 7.916, 18.317], [8.804, 3.728, 17.063], [8.228, 9.45, 16.756], [9.473, 6.61, 17.98], [8.515, -0.034, 18.283], [4.005, 8.688, 17.138], [10.192, -0.358, 20.704], [6.834, 3.816, 17.348], [2.355, 5.329, 13.178], [2.391, 8.327, 11.116]]}, "run_times": ["melt and quench of 2 cells with the learned potential PET-MAD, 64 runs (172 atoms): 3,466 to 6,627 s each on 4 vCPUs (AMD EPYC, Intel Xeon).", "r²SCAN relaxation, 128 runs (172 atoms): 137 to 808 s each on 16 vCPUs (AMD EPYC, Intel Xeon).", "HSE06 single point, 4 runs (172 atoms): 474 to 618 s each on 16 vCPUs (AMD EPYC)."]}